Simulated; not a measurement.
{"formula": "Ag5Zn2Ga2", "space_group": "P-1", "property": "plasma frequency and Fermi velocity", "method": {"name": "r²SCAN", "program": "The DFT code and BoltzTraP2 26.3.1", "known_error": "In our tests on 28 metals, its plasma frequencies missed the measured ones by 13% in the median and were mostly too high, most of all in the magnets Fe and FeSn, at 1.7 and 2.6 times the measured."}, "notes": ["BoltzTraP2 interpolated the bands from 6050 irreducible k-points. The sums over the Fermi surface are at 300 K, without spin–orbit coupling. The plasma frequency is Drude's, unscreened. All electrons are taken to have one mean free path λ, which isn't calculated. Correlations that make electrons heavier are left out."], "values": {"plasma_frequency_eV": 6.97, "rms_fermi_velocity_1e5_m_per_s": 10.5, "resistivity_times_mean_free_path_1e-16_ohm_m2": 11.4, "lowest_plasma_frequency_eV": 6.43, "highest_plasma_frequency_eV": 7.66, "resistivity_times_mean_free_path_along_best_axis_1e-16_ohm_m2": 9.36, "resistivity_times_mean_free_path_along_worst_axis_1e-16_ohm_m2": 13.3}, "structure": {"cell": {"a": 4.845, "b": 4.894, "c": 6.616, "alpha": 82.35, "beta": 74.69, "gamma": 78.01}, "sites": [["Ag", "1a", 0, 0, 0], ["Ag", "2i", 0.3191, 0.6758, 0.6602], ["Ag", "2i", 0.4293, 0.8943, 0.2295], ["Zn", "2i", 0.1167, 0.2306, 0.5578], ["Ga", "2i", 0.2255, 0.4459, 0.1158]], "relaxed_in": "r²SCAN", "starting_structure": "a calculated one from the Alexandria database"}, "ground_state": {"method": "r²SCAN", "program": "dft", "energy_above_hull_meV_per_atom": 56, "magnetic_order": "none"}, "notes_on_the_results": {"notes": ["The plasma frequency is 7.66 eV at 24° from [10−1], 6.75 at 24° from the normal to the ac plane and 6.43 at 8° from [111], with a root mean square of 6.97. On their own k-mesh, these sums have 0.28 states per eV and atom at the Fermi level.", "The resistivity times λ is 9.36 × 10⁻¹⁶ Ω m² at 16° from [10−1], 12.2 at 24° from [1−11] and 13.3 at 11° from [111], with a harmonic mean of 11.4."]}, "run_times": {"this_property": ["r²SCAN single point with band energies, 12 runs (9 atoms, 320 k-points): from 17 s (bands at 292 k-points) to 29 s (bands at 1,210 k-points) on 16 vCPUs (AMD EPYC), summing to 4.8 min.", "BoltzTraP2, band interpolation and Boltzmann transport, 3 runs (9 atoms, 5 bands): from 8 s (292 irreducible k-points) to 25 s (2,091 irreducible k-points) on 4 vCPUs (AMD EPYC), summing to 45 s.", "BoltzTraP2, band interpolation and Boltzmann transport (9 atoms, 5 bands, 6,050 irreducible k-points): 76 s on 32 vCPUs (AMD EPYC).", "Together these used 2.0 vCPU-hours."]}}